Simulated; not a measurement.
{"formula": "GdVF6", "space_group": "Fm-3m", "property": "band gap", "method": {"name": "HSE06, without phonons or spin–orbit coupling", "program": "dft", "known_error": "In our tests on 44 magnetic insulators of 3d metals, HSE06 missed the measured gap, mostly an edge of absorption, by 0.7 eV on average, and was usually too wide."}, "notes": ["The least direct gap is taken within one spin.", "Excitations within a partly filled d shell can absorb light far below this gap.", "HSE06 with spin–orbit coupling isn't set up here for magnets.", "The remaining notes are on the crystal's structure and ground state.", "r²SCAN+U can choose the wrong magnetic order, or give one to a crystal that really has none."], "caution": "The crystal's structure or ground state is in some doubt; see the notes after the results.", "values": {"band_gap_eV": 3.56, "gap_type": "indirect", "valence_top_at": "X", "conduction_bottom_at": "Γ", "least_direct_gap_eV": 3.73, "least_direct_gap_at": "X", "band_gap_with_spin_orbit_eV": null, "sizes_of_the_largest_moments_within_atomic_spheres_μB": {"Gd": 6.85, "V": 1.55}}, "structure": {"cell": {"a": 8.316}, "sites": [["Gd", "4a", 0, 0, 0], ["V", "4b", 0.5, 0.5, 0.5], ["F", "24e", 0.2667, 0, 0]], "relaxed_in": "r²SCAN+U (U = 1 eV on V)", "starting_structure": "a calculated one from the Open Quantum Materials Database"}, "ground_state": {"method": "r²SCAN+U", "program": "dft", "energy_above_hull_meV_per_atom": 71, "band_gap_eV": 1.74, "magnetic_order": "ferrimagnetic", "kind_of_order_is_decided_in_this_method": false}, "notes_on_the_results": {"notes": ["Both edges belong to the minority spin.", "The remaining notes are on the crystal's structure and ground state.", "The magnetic order is undecided, since the lowest states are too close to rank with confidence.", "The gap depends on the order: in r²SCAN+U and on the same k-points, another state, with opposed spins and no net moment, has a gap that is 0.09 eV wider."]}, "run_times": {"this_property": ["HSE06 single point (8 atoms, 4×4×4 k-mesh, spin-polarised): 52 s on 16 vCPUs (Intel Xeon)."]}}